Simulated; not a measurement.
{"formula": "SrNi2TeO6", "space_group": "R3", "property": "band gap", "method": {"name": "HSE06, without phonons or spin–orbit coupling, but for the values that name the coupling", "program": "dft", "known_error": "In our tests on 44 magnetic insulators of 3d metals, HSE06 missed the measured gap, mostly an edge of absorption, by 0.7 eV on average, and was usually too wide."}, "notes": ["Whether the gap is direct is judged in the zone of the magnetic cell, which is twice as large as the crystal's primitive cell and folds its bands.", "Excitations within a partly filled d shell can absorb light far below this gap.", "That is with the moments along c, and is only an estimate, since a magnet's band edges may be other states in the two methods.", "The remaining notes are on the crystal's structure and ground state.", "r²SCAN+U can choose the wrong magnetic order, or give one to a crystal that really has none."], "structure": {"cell": {"a": 5.36, "c": 14.193}, "sites": [["Sr", "3a", 0, 0, 0], ["Ni", "3a", 0, 0, 0.2545], ["Ni", "3a", 0, 0, 0.4566], ["Te", "3a", 0, 0, 0.7701], ["O", "9b", 0.0042, 0.5627, 0.0283], ["O", "9b", 0.0188, 0.3865, 0.5157]], "relaxed_in": "r²SCAN+U (U = 2.4 eV on Ni)", "starting_structure": "a calculated one from the Open Quantum Materials Database"}, "values": {"band_gap_eV": 3.58, "gap_type": "indirect, but nearly direct", "least_direct_gap_eV": 3.6, "band_gap_with_spin_orbit_eV": 3.58, "sizes_of_the_largest_moments_within_atomic_spheres_μB": {"Ni": 1.72}}, "ground_state": {"method": "r²SCAN+U", "program": "dft", "energy_above_hull_meV_per_atom": 81, "band_gap_eV": 2.56, "band_gap_with_spin_orbit_eV": 2.56, "magnetic_order": "antiferromagnetic"}, "notes_on_the_results": {"notes": ["Spin–orbit coupling doesn't change the gap in r²SCAN+U on this structure, and so is taken not to change HSE06's.", "The remaining notes are on the crystal's structure and ground state.", "The crystal lies 81 meV per atom above another structure of this formula, one from our own calculations in space group C2/m."]}, "run_times": {"this_property": ["HSE06 single point with band energies (20 atoms, 32 k-points, bands at 2 k-points, spin-polarised): 1.8 min on 16 vCPUs (AMD EPYC)."]}}